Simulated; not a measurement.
{"material": "AuGa₂ on Cd₂SeTe(001)", "family": "semiconductors under one contact", "design": {"semiconductor": "Cd2SeTe", "face": "(001)", "contact": "AuGa2"}, "name": "AuGa₂ on Cd₂SeTe(001)", "semiconductor": "Cd2SeTe", "semiconductor_face": "(001)", "contact": "AuGa2", "contact_structure": "fluorite type", "contact_space_group": "Fm-3m", "spin": "none, so any magnetic order is left out", "terminating_element": null, "segregated_element": null, "method": "Periodic cells of alternating semiconductor and contact, each with two interfaces and its own orientation of the contact, which takes the strain. The learned potential PET-MAD chose each cell's endings and arrangement. Our DFT code then relaxed all but the semiconductor's middle in r²SCAN (PAW, 480 eV). A barrier joins r²SCAN's Fermi level to the bulk's HSE06 band edges through the electrostatic potential in that middle, with spin–orbit coupling in the valence edge. It and the interface energy are means of the cell's two interfaces. The interface energy is against the bulk semiconductor and the strained contact, whose strain energy is the learned potential's, at the chemical potentials given, which are in the middle of any range that is left free, and against the pure element for any added atoms. That with no reservoir has each cell at the potentials that favour it least, of those that the two crystals allow with the difference between the two mixed elements held as given. A relaxation has settled once its forces are under 0.12 eV/Å and the next step promises under 0.03 eV, or once they are under 0.35 eV/Å and two steps have gained under 0.03 eV.", "check_against_measurements": {"summary": "The calculated electron barriers were compared with 84 published values, for cleanly laid metals and a few silicides on 16 semiconductors, and their difference between two semiconductors under one contact was 0.42 eV off (root mean square), or 0.38 eV without two partly finished cases. Diamond, SiC, GaN and ZnO were then set aside, as their barriers had been 0.6 to 1.2 eV off in separate checks of changing the contact, and on the other eleven it was 0.30 eV off, against 0.58 eV for predicting none, with barriers that were 0.16 eV too low on average, and nearly 0.4 eV on ZnS, ZnTe and CdTe. The difference between two contacts on one III–V crystal was worse than predicting none, and so was that between two nitrides or other such compounds on Si or Ge. On Ge, counting a later comparison, six of the seven contacts that were calculated under 0.35 eV measure 0.49 to 0.60. The ordered alloys, InAs, GaSb, AlSb, AlP, BP, BAs, BeTe, CdSe, the polar faces of CdS, compound contacts on any of these but Si and Ge, hole barriers, interface energies and the effect of changing the face are unchecked.", "properties": {"electron barrier": {"bar": "missed, with an error in a change of 0.42 eV, against a bar of 0.40 and 1.50 for predicting no change, once two partly finished cases are counted", "least_change_taken_as_resolved": "0.45 eV"}}, "failed": {"a barrier's change between two contacts on one III–V crystal": "an error in a change of 0.22 eV, against a bar of 0.40 and 0.17 for predicting no change", "a barrier's change between two nitrides or other such compounds on Si or Ge": "an error in a change of 0.36 eV, against a bar of 0.40 and 0.26 for predicting no change"}}, "notes": ["every interface is clean and at 0 K; the search lets the outer 3 to 4 Å of each crystal mix, which for a reactive metal can take up most or all of the contact, as that may be only 11 Å thick", "the search is short and can miss the lowest arrangement, and the barriers have no image lowering or band bending", "the k-mesh is shifted to leave out the zone's centre, so states at a band's very edge aren't sampled; a negative barrier means that the Fermi level lies in the band, and its size is rough", "VASP supplied the band edges' small steps from the k-mesh to the true extrema, and the spin–orbit shift", "the two mixed elements' chemical potentials differ as the energies of formation of CdSe and CdTe do, or as nearly as the contact allows", "Cd₂SeTe is an ordered crystal, which stands for the alloy with equal parts", "a parent compound's calculated gap is 0.2 to 0.4 eV too narrow, so this crystal's is probably narrower than the real alloy's"], "caution": "Some of these results are doubtful; see the notes after them.", "electron_barrier_eV": 0.07, "hole_barrier_eV": 1.02, "hse06_band_gap_eV": 1.1, "interface_energy_J_per_m2": 0.6, "interface_energy_with_no_reservoir_J_per_m2": 0.89, "values_are": "means over the cells", "cells_without_a_result": 0, "barrier_standard_error_eV": 0.11, "barrier_standard_error_is": "from these cells' scatter", "chemical_potentials_against_the_elements_eV": {"Cd": -0.55, "Se": -0.95, "Te": -0.55, "Au": -0.34, "Ga": -0.17}, "cells": [{"contact_face": "(100)", "contact_strains_percent": [4.3, 4.3], "area_angstrom2": 40.5, "formula": "Au11Cd14Ga20Se8Te8", "electron_barrier_eV": 0.15, "hole_barrier_eV": 0.95, "interface_energy_J_per_m2": 0.49, "k_mesh": [4, 4, 1], "largest_force_eV_per_angstrom": 0.053, "relaxation_settled": true, "thickest_mixed_layer_angstrom": 0.0, "contact_atoms": 31, "contact_atoms_over_3.6_angstrom_from_the_semiconductors": 24, "structure_from_the_learned_potential": {"lattice_angstrom": [[4.5, 4.501, 0.0], [-4.5, 4.501, 0.0], [2.27, -2.027, 39.065]], "species": ["Au", "Au", "Ga", "Ga", "Ga", "Ga", "Au", "Au", "Te", "Te", "Cd", "Cd", "Se", "Se", "Cd", "Cd", "Te", "Te", "Cd", "Cd", "Se", "Se", "Cd", "Cd", "Te", "Te", "Cd", "Cd", "Se", "Se", "Cd", "Cd", "Te", "Te", "Cd", "Cd", "Se", "Se", "Ga", "Ga", "Au", "Ga", "Ga", "Au", "Au", "Ga", "Ga", "Ga", "Ga", "Au", "Au", "Ga", "Ga", "Ga", "Ga", "Au", "Au", "Ga", "Ga", "Ga", "Ga"], "cartesian_positions_angstrom": [[-0.017, 4.475, -15.516], [-0.017, 8.979, -15.511], [-0.025, 2.228, -14.122], [-0.025, 6.728, -14.117], [2.23, 4.488, -14.035], [-2.269, 4.488, -14.034], [2.229, 6.736, -12.73], [2.225, 2.236, -12.73], [-0.018, 2.256, -10.993], [-0.018, 6.757, -10.994], [-4.501, 4.509, -9.276], [-0.001, 4.51, -9.276], [2.247, 4.501, -7.813], [-2.254, 4.501, -7.813], [-2.25, 6.751, -6.324], [2.25, 6.751, -6.324], [0.0, 6.751, -4.631], [0.0, 2.25, -4.631], [0.0, 0.0, -2.94], [0.0, 4.501, -2.94], [2.25, 4.501, -1.47], [-2.25, 4.501, -1.47], [-2.25, 6.751, 0.0], [2.25, 6.751, 0.0], [0.0, 6.751, 1.693], [0.0, 2.25, 1.693], [0.0, 0.0, 3.384], [0.0, 4.501, 3.384], [2.25, 4.501, 4.854], [-2.25, 4.501, 4.854], [-2.25, 6.751, 6.324], [2.25, 6.751, 6.324], [-0.006, 6.749, 8.033], [0.005, 2.247, 8.032], [-4.497, 4.494, 9.713], [0.004, 4.493, 9.712], [-2.246, 4.453, 11.123], [2.253, 4.676, 11.213], [-2.257, 2.392, 12.41], [2.247, 3.743, 13.612], [-2.257, 5.662, 13.622], [0.115, 6.785, 13.691], [-0.131, 2.282, 13.696], [0.099, 4.543, 15.025], [4.396, 4.543, 15.03], [-2.254, 4.684, 16.234], [2.248, 4.712, 16.476], [0.039, 6.82, 16.456], [-0.041, 2.323, 16.458], [-2.251, 2.471, 17.893], [2.25, 2.402, 17.801], [-2.248, 4.705, 19.242], [2.252, 4.661, 19.274], [0.018, 2.457, 19.276], [-0.02, 6.957, 19.277], [0.004, 4.706, 20.69], [0.0, 0.206, 20.69], [0.005, 6.956, 22.138], [0.0, 2.455, 22.138], [2.252, 4.703, 22.101], [-2.248, 4.702, 22.086]]}, "structure_relaxed_in_r2scan": {"lattice_angstrom": [[4.5, 4.501, 0.0], [-4.5, 4.501, 0.0], [2.271, -2.051, 39.024]], "species": ["Au", "Au", "Ga", "Ga", "Ga", "Ga", "Au", "Au", "Te", "Te", "Cd", "Cd", "Se", "Se", "Cd", "Cd", "Te", "Te", "Cd", "Cd", "Se", "Se", "Cd", "Cd", "Te", "Te", "Cd", "Cd", "Se", "Se", "Cd", "Cd", "Te", "Te", "Cd", "Cd", "Se", "Se", "Ga", "Ga", "Au", "Ga", "Ga", "Au", "Au", "Ga", "Ga", "Ga", "Ga", "Au", "Au", "Ga", "Ga", "Ga", "Ga", "Au", "Au", "Ga", "Ga", "Ga", "Ga"], "cartesian_positions_angstrom": [[-0.02, 4.484, -15.453], [-0.02, 8.986, -15.474], [-0.023, 2.238, -14.121], [-0.023, 6.736, -14.114], [2.232, 4.483, -13.936], [-2.274, 4.483, -13.936], [2.233, 6.732, -12.717], [2.224, 2.231, -12.717], [-0.019, 2.247, -10.985], [-0.019, 6.748, -10.989], [-4.504, 4.498, -9.279], [-0.004, 4.5, -9.279], [2.246, 4.5, -7.801], [-2.255, 4.5, -7.801], [-2.25, 6.751, -6.324], [2.25, 6.751, -6.324], [0.0, 6.751, -4.631], [0.0, 2.25, -4.631], [0.0, 0.0, -2.94], [0.0, 4.501, -2.94], [2.25, 4.501, -1.47], [-2.25, 4.501, -1.47], [-2.25, 6.751, 0.0], [2.25, 6.751, 0.0], [0.0, 6.751, 1.693], [0.0, 2.25, 1.693], [0.0, 0.0, 3.384], [0.0, 4.501, 3.384], [2.25, 4.501, 4.854], [-2.25, 4.501, 4.854], [-2.25, 6.751, 6.324], [2.25, 6.751, 6.324], [-0.006, 6.748, 8.015], [0.007, 2.247, 8.015], [-4.504, 4.493, 9.712], [0.009, 4.493, 9.712], [-2.248, 4.477, 11.103], [2.252, 4.704, 11.213], [-2.253, 2.42, 12.401], [2.249, 3.786, 13.648], [-2.253, 5.702, 13.61], [0.12, 6.805, 13.681], [-0.126, 2.304, 13.683], [0.081, 4.566, 14.988], [4.417, 4.565, 14.989], [-2.25, 4.704, 16.226], [2.249, 4.669, 16.458], [0.021, 6.847, 16.44], [-0.021, 2.348, 16.442], [-2.25, 2.457, 17.846], [2.251, 2.378, 17.842], [-2.248, 4.686, 19.249], [2.252, 4.658, 19.247], [0.021, 2.434, 19.295], [-0.019, 6.934, 19.296], [0.005, 4.686, 20.73], [-0.0, 0.185, 20.73], [0.002, 6.939, 22.188], [0.001, 2.438, 22.188], [2.252, 4.679, 22.095], [-2.247, 4.683, 22.087]]}}, {"contact_face": "(110)", "contact_strains_percent": [4.3, -1.6], "area_angstrom2": 81.0, "formula": "Au21Cd32Ga42Se16Te20", "electron_barrier_eV": -0.14, "hole_barrier_eV": 1.24, "interface_energy_J_per_m2": 0.62, "k_mesh": [4, 2, 1], "largest_force_eV_per_angstrom": 0.037, "relaxation_settled": true, "thickest_mixed_layer_angstrom": 0.0, "contact_atoms": 63, "contact_atoms_over_3.6_angstrom_from_the_semiconductors": 45, "structure_from_the_learned_potential": {"lattice_angstrom": [[4.5, 4.501, 0.0], [-9.0, 9.002, 0.0], [2.247, -2.259, 42.277]], "species": ["Ga", "Ga", "Ga", "Ga", "Au", "Au", "Ga", "Ga", "Au", "Ga", "Ga", "Au", "Au", "Ga", "Ga", "Au", "Ga", "Ga", "Te", "Te", "Te", "Te", "Cd", "Cd", "Cd", "Cd", "Se", "Se", "Se", "Se", "Cd", "Cd", "Cd", "Cd", "Te", "Te", "Te", "Te", "Cd", "Cd", "Cd", "Cd", "Se", "Se", "Se", "Se", "Cd", "Cd", "Cd", "Cd", "Te", "Te", "Te", "Te", "Cd", "Cd", "Cd", "Cd", "Se", "Se", "Se", "Se", "Cd", "Cd", "Cd", "Cd", "Te", "Te", "Te", "Te", "Cd", "Cd", "Cd", "Cd", "Se", "Se", "Se", "Se", "Cd", "Cd", "Cd", "Cd", "Te", "Te", "Te", "Te", "Ga", "Ga", "Au", "Ga", "Ga", "Au", "Au", "Ga", "Ga", "Ga", "Ga", "Au", "Au", "Au", "Ga", "Ga", "Ga", "Ga", "Au", "Au", "Au", "Ga", "Ga", "Ga", "Ga", "Ga", "Ga", "Au", "Au", "Au", "Ga", "Ga", "Ga", "Ga", "Ga", "Ga", "Au", "Au", "Au", "Ga", "Ga", "Ga", "Ga", "Ga", "Ga"], "cartesian_positions_angstrom": [[2.528, 3.979, -15.528], [-2.522, 5.037, -15.529], [-0.295, 7.155, -15.312], [0.298, 1.856, -15.312], [-6.039, 10.45, -15.115], [-2.951, 7.563, -15.102], [-3.458, 10.235, -15.066], [-5.535, 7.781, -15.065], [0.003, 4.507, -15.26], [-1.492, 8.884, -13.407], [-7.495, 9.133, -13.41], [3.473, 5.034, -13.379], [-3.463, 3.966, -13.386], [1.076, 5.804, -13.256], [-1.066, 3.204, -13.262], [-2.245, 11.258, -12.958], [-6.155, 11.638, -12.707], [-2.843, 6.359, -12.711], [-0.474, 6.619, -11.102], [0.469, 2.389, -11.102], [-4.249, 11.153, -10.917], [-4.743, 6.858, -10.918], [-4.534, 4.498, -9.395], [-4.475, 13.514, -9.396], [-0.007, 4.501, -9.215], [-4.503, 9.006, -9.122], [-2.207, 8.983, -7.794], [-6.8, 9.019, -7.794], [2.295, 4.536, -7.872], [-2.305, 4.465, -7.87], [-2.25, 6.751, -6.324], [-2.25, 11.252, -6.324], [-6.75, 11.252, -6.324], [2.25, 6.751, -6.324], [0.0, 6.751, -4.631], [-4.5, 6.751, -4.631], [-4.5, 11.252, -4.631], [0.0, 2.25, -4.631], [0.0, 9.002, -2.94], [-4.5, 9.002, -2.94], [0.0, 0.0, -2.94], [0.0, 4.501, -2.94], [-2.25, 9.002, -1.47], [-6.75, 9.002, -1.47], [2.25, 4.501, -1.47], [-2.25, 4.501, -1.47], [-2.25, 6.751, 0.0], [-2.25, 11.252, 0.0], [-6.75, 11.252, 0.0], [2.25, 6.751, 0.0], [0.0, 6.751, 1.693], [-4.5, 6.751, 1.693], [-4.5, 11.252, 1.693], [0.0, 2.25, 1.693], [0.0, 9.002, 3.384], [-4.5, 9.002, 3.384], [0.0, 0.0, 3.384], [0.0, 4.501, 3.384], [-2.25, 9.002, 4.854], [-6.75, 9.002, 4.854], [2.25, 4.501, 4.854], [-2.25, 4.501, 4.854], [-2.25, 6.751, 6.324], [-2.25, 11.252, 6.324], [-6.75, 11.252, 6.324], [2.25, 6.751, 6.324], [0.005, 6.733, 8.028], [-4.506, 6.759, 8.027], [-4.515, 11.238, 8.037], [0.014, 2.255, 8.038], [-4.498, 4.496, 9.677], [-8.999, 8.996, 9.69], [0.095, 4.501, 9.724], [-4.59, 8.991, 9.723], [-2.207, 4.458, 11.133], [-2.29, 9.033, 11.132], [-6.817, 8.93, 11.279], [2.322, 4.553, 11.281], [-2.246, 6.746, 12.476], [-6.743, 11.24, 12.604], [-2.236, 2.317, 12.768], [-2.246, 11.171, 12.769], [-0.103, 6.993, 14.283], [-4.385, 6.497, 14.292], [0.143, 2.726, 14.475], [-4.629, 10.758, 14.483], [0.391, 5.102, 16.087], [-4.894, 8.392, 16.09], [-4.496, 4.494, 16.329], [0.955, 1.175, 16.626], [-5.452, 12.32, 16.631], [2.792, 5.721, 16.759], [-7.287, 7.776, 16.765], [-2.118, 3.755, 16.782], [-2.369, 9.747, 16.79], [-3.478, 5.706, 18.44], [-1.018, 7.789, 18.442], [2.248, 2.247, 18.636], [-3.69, 8.29, 18.485], [-0.807, 5.206, 18.496], [-0.399, 2.547, 18.69], [-4.104, 10.951, 18.69], [1.727, 4.776, 18.899], [-6.219, 8.727, 18.904], [-4.5, 4.501, 20.604], [-7.466, 7.465, 20.793], [-1.534, 1.533, 20.797], [0.29, 6.396, 20.684], [-2.595, 9.331, 20.683], [-5.583, 12.384, 20.779], [-7.919, 10.114, 20.782], [-1.906, 4.167, 20.69], [-4.786, 7.106, 20.686], [-3.687, 8.19, 22.829], [-6.75, 11.249, 22.826], [-0.809, 5.311, 22.828], [-3.438, 5.562, 22.828], [-6.294, 8.632, 22.818], [-0.367, 2.705, 22.836], [1.794, 4.862, 22.82], [-1.061, 7.938, 22.828], [-4.133, 10.794, 22.834], [-7.468, 7.468, 24.858], [-1.538, 1.532, 24.859], [-4.498, 4.498, 25.052], [-2.604, 9.291, 24.969], [-5.618, 12.418, 24.872], [0.328, 6.405, 24.974], [-1.894, 4.212, 24.972], [-4.834, 7.091, 24.967], [-7.886, 10.081, 24.872]]}, "structure_relaxed_in_r2scan": {"lattice_angstrom": [[4.5, 4.501, 0.0], [-9.0, 9.002, 0.0], [2.241, -2.236, 42.258]], "species": ["Ga", "Ga", "Ga", "Ga", "Au", "Au", "Ga", "Ga", "Au", "Ga", "Ga", "Au", "Au", "Ga", "Ga", "Au", "Ga", "Ga", "Te", "Te", "Te", "Te", "Cd", "Cd", "Cd", "Cd", "Se", "Se", "Se", "Se", "Cd", "Cd", "Cd", "Cd", "Te", "Te", "Te", "Te", "Cd", "Cd", "Cd", "Cd", "Se", "Se", "Se", "Se", "Cd", "Cd", "Cd", "Cd", "Te", "Te", "Te", "Te", "Cd", "Cd", "Cd", "Cd", "Se", "Se", "Se", "Se", "Cd", "Cd", "Cd", "Cd", "Te", "Te", "Te", "Te", "Cd", "Cd", "Cd", "Cd", "Se", "Se", "Se", "Se", "Cd", "Cd", "Cd", "Cd", "Te", "Te", "Te", "Te", "Ga", "Ga", "Au", "Ga", "Ga", "Au", "Au", "Ga", "Ga", "Ga", "Ga", "Au", "Au", "Au", "Ga", "Ga", "Ga", "Ga", "Au", "Au", "Au", "Ga", "Ga", "Ga", "Ga", "Ga", "Ga", "Au", "Au", "Au", "Ga", "Ga", "Ga", "Ga", "Ga", "Ga", "Au", "Au", "Au", "Ga", "Ga", "Ga", "Ga", "Ga", "Ga"], "cartesian_positions_angstrom": [[2.538, 4.003, -15.486], [-2.534, 5.01, -15.486], [-0.302, 7.153, -15.267], [0.303, 1.86, -15.267], [-6.023, 10.468, -15.129], [-2.976, 7.546, -15.131], [-3.446, 10.203, -15.066], [-5.552, 7.81, -15.067], [0.002, 4.506, -15.253], [-1.518, 8.855, -13.385], [-7.48, 9.157, -13.386], [3.473, 5.043, -13.319], [-3.471, 3.969, -13.32], [1.067, 5.798, -13.247], [-1.065, 3.214, -13.247], [-2.249, 11.257, -13.0], [-6.144, 11.634, -12.694], [-2.853, 6.379, -12.694], [-0.456, 6.638, -11.071], [0.456, 2.368, -11.071], [-4.245, 11.167, -10.875], [-4.754, 6.841, -10.877], [-4.523, 4.487, -9.37], [-4.482, 13.522, -9.37], [-0.003, 4.502, -9.216], [-4.503, 9.004, -9.112], [-2.206, 8.983, -7.761], [-6.799, 9.02, -7.761], [2.295, 4.529, -7.831], [-2.3, 4.472, -7.83], [-2.25, 6.751, -6.324], [-2.25, 11.252, -6.324], [-6.75, 11.252, -6.324], [2.25, 6.751, -6.324], [0.0, 6.751, -4.631], [-4.5, 6.751, -4.631], [-4.5, 11.252, -4.631], [0.0, 2.25, -4.631], [0.0, 9.002, -2.94], [-4.5, 9.002, -2.94], [0.0, 0.0, -2.94], [0.0, 4.501, -2.94], [-2.25, 9.002, -1.47], [-6.75, 9.002, -1.47], [2.25, 4.501, -1.47], [-2.25, 4.501, -1.47], [-2.25, 6.751, 0.0], [-2.25, 11.252, 0.0], [-6.75, 11.252, 0.0], [2.25, 6.751, 0.0], [0.0, 6.751, 1.693], [-4.5, 6.751, 1.693], [-4.5, 11.252, 1.693], [0.0, 2.25, 1.693], [0.0, 9.002, 3.384], [-4.5, 9.002, 3.384], [0.0, 0.0, 3.384], [0.0, 4.501, 3.384], [-2.25, 9.002, 4.854], [-6.75, 9.002, 4.854], [2.25, 4.501, 4.854], [-2.25, 4.501, 4.854], [-2.25, 6.751, 6.324], [-2.25, 11.252, 6.324], [-6.75, 11.252, 6.324], [2.25, 6.751, 6.324], [0.005, 6.743, 8.014], [-4.505, 6.761, 8.014], [-4.514, 11.247, 8.023], [0.013, 2.258, 8.023], [-4.5, 4.502, 9.696], [-9.0, 9.003, 9.707], [0.086, 4.507, 9.73], [-4.586, 8.998, 9.73], [-2.21, 4.469, 11.117], [-2.291, 9.046, 11.116], [-6.811, 8.951, 11.256], [2.31, 4.564, 11.256], [-2.251, 6.758, 12.485], [-6.752, 11.258, 12.631], [-2.235, 2.323, 12.763], [-2.265, 11.192, 12.764], [-0.095, 7.024, 14.264], [-4.407, 6.505, 14.268], [0.11, 2.729, 14.474], [-4.614, 10.799, 14.477], [0.376, 5.131, 16.09], [-4.884, 8.402, 16.09], [-4.503, 4.514, 16.396], [0.956, 1.2, 16.647], [-5.465, 12.334, 16.648], [2.786, 5.74, 16.716], [-7.294, 7.794, 16.716], [-2.102, 3.787, 16.784], [-2.401, 9.75, 16.788], [-3.452, 5.715, 18.464], [-1.058, 7.82, 18.465], [2.243, 2.268, 18.654], [-3.718, 8.292, 18.525], [-0.793, 5.244, 18.526], [-0.403, 2.571, 18.668], [-4.11, 10.966, 18.668], [1.744, 4.806, 18.884], [-6.255, 8.732, 18.885], [-4.507, 4.519, 20.628], [-7.498, 7.492, 20.795], [-1.516, 1.546, 20.796], [0.324, 6.42, 20.703], [-2.598, 9.372, 20.678], [-5.598, 12.403, 20.772], [-7.917, 10.137, 20.773], [-1.915, 4.166, 20.68], [-4.837, 7.12, 20.702], [-3.72, 8.234, 22.829], [-6.758, 11.27, 22.83], [-0.794, 5.307, 22.83], [-3.426, 5.602, 22.828], [-6.325, 8.671, 22.818], [-0.356, 2.701, 22.842], [1.811, 4.868, 22.819], [-1.089, 7.938, 22.828], [-4.159, 10.839, 22.841], [-7.481, 7.511, 24.864], [-1.534, 1.528, 24.865], [-4.508, 4.52, 25.028], [-2.607, 9.352, 24.956], [-5.625, 12.43, 24.888], [0.347, 6.43, 24.979], [-1.909, 4.188, 24.955], [-4.862, 7.111, 24.978], [-7.89, 10.111, 24.889]]}}, {"contact_face": "(100)", "contact_strains_percent": [-6.7, -6.7], "area_angstrom2": 81.0, "formula": "Au23Cd32Ga40Se17Te20", "electron_barrier_eV": 0.21, "hole_barrier_eV": 0.89, "interface_energy_J_per_m2": 0.68, "rough_electron_barriers_at_the_semiconductors_upper_and_lower_faces_from_the_field_in_its_middle_eV": [0.09, 0.33], "k_mesh": [4, 4, 1], "largest_force_eV_per_angstrom": 0.068, "relaxation_settled": true, "thickest_mixed_layer_angstrom": 1.1, "contact_atoms": 63, "contact_atoms_over_3.6_angstrom_from_the_semiconductors": 52, "structure_from_the_learned_potential": {"lattice_angstrom": [[9.0, 0.0, 0.0], [0.0, 9.002, 0.0], [0.277, 4.4, 42.737]], "species": ["Ga", "Ga", "Ga", "Ga", "Ga", "Ga", "Ga", "Ga", "Ga", "Se", "Au", "Au", "Au", "Ga", "Te", "Te", "Te", "Te", "Cd", "Cd", "Cd", "Cd", "Se", "Se", "Se", "Se", "Cd", "Cd", "Cd", "Cd", "Te", "Te", "Te", "Te", "Cd", "Cd", "Cd", "Cd", "Se", "Se", "Se", "Se", "Cd", "Cd", "Cd", "Cd", "Te", "Te", "Te", "Te", "Cd", "Cd", "Cd", "Cd", "Se", "Se", "Se", "Se", "Cd", "Cd", "Cd", "Cd", "Te", "Te", "Te", "Te", "Cd", "Cd", "Cd", "Cd", "Se", "Se", "Se", "Se", "Cd", "Cd", "Cd", "Cd", "Te", "Te", "Te", "Te", "Ga", "Ga", "Au", "Au", "Au", "Au", "Au", "Ga", "Ga", "Ga", "Ga", "Ga", "Ga", "Ga", "Ga", "Au", "Au", "Au", "Au", "Au", "Ga", "Ga", "Ga", "Ga", "Ga", "Ga", "Ga", "Ga", "Ga", "Ga", "Au", "Au", "Au", "Au", "Au", "Ga", "Ga", "Ga", "Ga", "Ga", "Ga", "Ga", "Ga", "Ga", "Ga", "Au", "Au", "Au", "Au", "Au"], "cartesian_positions_angstrom": [[5.896, 6.289, -14.815], [7.665, 2.843, -14.698], [1.355, 1.835, -14.558], [4.632, 3.499, -14.536], [0.37, 8.074, -14.556], [3.293, 7.255, -14.581], [4.068, 0.685, -14.308], [6.609, 8.854, -14.297], [2.042, 4.623, -14.302], [6.554, 4.511, -13.22], [8.394, 1.032, -12.973], [1.608, 6.658, -12.815], [3.014, 2.541, -12.753], [6.278, 7.229, -12.257], [0.734, 2.302, -10.992], [5.067, 2.215, -10.967], [4.031, 6.771, -10.928], [8.654, 6.796, -10.918], [4.449, 4.406, -9.337], [8.91, 4.444, -9.289], [0.019, 0.129, -9.269], [4.417, 0.108, -9.277], [6.748, 9.009, -7.83], [6.703, 4.5, -7.808], [2.23, -0.006, -7.76], [2.205, 4.502, -7.832], [6.75, 6.751, -6.324], [6.75, 2.25, -6.324], [2.25, 6.751, -6.324], [2.25, 2.25, -6.324], [0.0, 6.751, -4.631], [0.0, 2.25, -4.631], [4.5, 6.751, -4.631], [4.5, 2.25, -4.631], [0.0, 0.0, -2.94], [0.0, 4.501, -2.94], [4.5, 0.0, -2.94], [4.5, 4.501, -2.94], [6.75, 9.002, -1.47], [6.75, 4.501, -1.47], [2.25, 0.0, -1.47], [2.25, 4.501, -1.47], [6.75, 6.751, 0.0], [6.75, 2.25, 0.0], [2.25, 6.751, 0.0], [2.25, 2.25, 0.0], [0.0, 6.751, 1.693], [0.0, 2.25, 1.693], [4.5, 6.751, 1.693], [4.5, 2.25, 1.693], [0.0, 0.0, 3.384], [0.0, 4.501, 3.384], [4.5, 0.0, 3.384], [4.5, 4.501, 3.384], [6.75, 9.002, 4.854], [6.75, 4.501, 4.854], [2.25, 0.0, 4.854], [2.25, 4.501, 4.854], [6.75, 6.751, 6.324], [6.75, 2.25, 6.324], [2.25, 6.751, 6.324], [2.25, 2.25, 6.324], [-0.001, 6.727, 8.016], [-0.005, 2.228, 8.023], [4.503, 6.766, 8.033], [4.5, 2.275, 8.027], [0.02, 8.969, 9.692], [8.962, 4.479, 9.697], [4.484, 0.027, 9.702], [4.538, 4.517, 9.723], [2.235, 4.518, 11.138], [6.759, 8.986, 11.169], [2.242, 0.016, 11.215], [6.763, 4.493, 11.249], [2.208, 6.74, 12.643], [2.226, 2.308, 12.633], [6.913, 2.191, 12.673], [6.596, 6.793, 12.688], [4.559, 1.97, 14.292], [8.922, 7.016, 14.396], [4.386, 6.315, 14.37], [0.086, 2.615, 14.442], [4.27, 8.633, 15.612], [0.467, 0.324, 15.737], [8.949, 5.231, 16.52], [4.973, 3.472, 16.544], [6.627, 8.654, 16.672], [2.417, 8.906, 17.362], [8.741, 0.885, 18.084], [6.942, 4.432, 17.96], [3.075, 2.391, 18.016], [1.862, 6.362, 17.909], [0.622, 3.379, 18.136], [4.226, 5.261, 18.148], [6.134, 1.717, 18.185], [8.033, 7.139, 18.237], [4.696, 7.879, 18.208], [4.258, 0.853, 19.771], [0.93, 7.956, 19.803], [6.107, 6.231, 19.742], [2.397, 4.403, 19.785], [7.782, 2.753, 19.921], [5.232, 8.045, 21.454], [0.646, 3.578, 21.53], [1.653, 6.219, 21.519], [6.052, 1.724, 21.547], [6.936, 4.506, 21.559], [2.548, 8.948, 21.54], [3.348, 2.624, 21.444], [7.935, 7.186, 21.369], [8.835, 0.829, 21.374], [4.282, 5.307, 21.397], [1.553, 1.752, 23.16], [7.078, 8.917, 23.16], [3.493, 7.096, 23.153], [8.769, 5.466, 23.149], [5.089, 3.533, 23.168], [2.499, 8.927, 24.764], [6.946, 4.512, 24.754], [7.911, 7.177, 24.962], [3.346, 2.619, 24.901], [4.292, 5.322, 24.902], [8.812, 0.869, 24.94], [0.663, 3.593, 24.779], [5.251, 7.986, 24.861], [6.1, 1.729, 24.8], [1.619, 6.275, 24.8], [7.886, 2.773, 26.458], [4.235, 0.738, 26.507], [0.81, 8.105, 26.566], [6.064, 6.14, 26.652], [2.444, 4.468, 26.51]]}, "structure_relaxed_in_r2scan": {"lattice_angstrom": [[9.0, 0.0, 0.0], [0.0, 9.002, 0.0], [0.267, 4.386, 42.844]], "species": ["Ga", "Ga", "Ga", "Ga", "Ga", "Ga", "Ga", "Ga", "Ga", "Se", "Au", "Au", "Au", "Ga", "Te", "Te", "Te", "Te", "Cd", "Cd", "Cd", "Cd", "Se", "Se", "Se", "Se", "Cd", "Cd", "Cd", "Cd", "Te", "Te", "Te", "Te", "Cd", "Cd", "Cd", "Cd", "Se", "Se", "Se", "Se", "Cd", "Cd", "Cd", "Cd", "Te", "Te", "Te", "Te", "Cd", "Cd", "Cd", "Cd", "Se", "Se", "Se", "Se", "Cd", "Cd", "Cd", "Cd", "Te", "Te", "Te", "Te", "Cd", "Cd", "Cd", "Cd", "Se", "Se", "Se", "Se", "Cd", "Cd", "Cd", "Cd", "Te", "Te", "Te", "Te", "Ga", "Ga", "Au", "Au", "Au", "Au", "Au", "Ga", "Ga", "Ga", "Ga", "Ga", "Ga", "Ga", "Ga", "Au", "Au", "Au", "Au", "Au", "Ga", "Ga", "Ga", "Ga", "Ga", "Ga", "Ga", "Ga", "Ga", "Ga", "Au", "Au", "Au", "Au", "Au", "Ga", "Ga", "Ga", "Ga", "Ga", "Ga", "Ga", "Ga", "Ga", "Ga", "Au", "Au", "Au", "Au", "Au"], "cartesian_positions_angstrom": [[5.813, 6.371, -14.831], [7.662, 2.832, -14.71], [1.349, 1.854, -14.583], [4.57, 3.494, -14.576], [0.379, 8.152, -14.561], [3.234, 7.268, -14.627], [4.098, 0.688, -14.345], [6.62, 8.819, -14.246], [2.082, 4.583, -14.253], [6.489, 4.562, -13.305], [8.405, 1.058, -12.967], [1.566, 6.65, -12.851], [3.032, 2.466, -12.748], [6.309, 7.194, -12.213], [0.724, 2.291, -10.967], [5.071, 2.203, -10.927], [4.074, 6.773, -10.892], [8.664, 6.766, -10.9], [4.46, 4.404, -9.325], [8.917, 4.43, -9.255], [0.019, 0.111, -9.268], [4.433, 0.093, -9.251], [6.763, 9.008, -7.806], [6.709, 4.498, -7.78], [2.231, -0.005, -7.748], [2.216, 4.5, -7.809], [6.75, 6.751, -6.324], [6.75, 2.25, -6.324], [2.25, 6.751, -6.324], [2.25, 2.25, -6.324], [0.0, 6.751, -4.631], [0.0, 2.25, -4.631], [4.5, 6.751, -4.631], [4.5, 2.25, -4.631], [0.0, 0.0, -2.94], [0.0, 4.501, -2.94], [4.5, 0.0, -2.94], [4.5, 4.501, -2.94], [6.75, 9.002, -1.47], [6.75, 4.501, -1.47], [2.25, 0.0, -1.47], [2.25, 4.501, -1.47], [6.75, 6.751, 0.0], [6.75, 2.25, 0.0], [2.25, 6.751, 0.0], [2.25, 2.25, 0.0], [0.0, 6.751, 1.693], [0.0, 2.25, 1.693], [4.5, 6.751, 1.693], [4.5, 2.25, 1.693], [0.0, 0.0, 3.384], [0.0, 4.501, 3.384], [4.5, 0.0, 3.384], [4.5, 4.501, 3.384], [6.75, 9.002, 4.854], [6.75, 4.501, 4.854], [2.25, 0.0, 4.854], [2.25, 4.501, 4.854], [6.75, 6.751, 6.324], [6.75, 2.25, 6.324], [2.25, 6.751, 6.324], [2.25, 2.25, 6.324], [0.0, 6.725, 8.01], [-0.003, 2.23, 8.015], [4.503, 6.762, 8.024], [4.501, 2.271, 8.019], [0.023, 8.971, 9.691], [8.961, 4.478, 9.704], [4.491, 0.022, 9.703], [4.537, 4.514, 9.724], [2.238, 4.508, 11.124], [6.765, 8.979, 11.146], [2.249, 0.018, 11.187], [6.76, 4.492, 11.231], [2.22, 6.744, 12.608], [2.235, 2.297, 12.627], [6.911, 2.185, 12.645], [6.603, 6.79, 12.67], [4.569, 1.945, 14.262], [8.945, 7.008, 14.339], [4.39, 6.334, 14.33], [0.076, 2.577, 14.403], [4.316, 8.623, 15.62], [0.385, 0.297, 15.732], [8.96, 5.226, 16.481], [4.985, 3.49, 16.484], [6.644, 8.659, 16.71], [2.407, 8.946, 17.324], [8.769, 0.898, 18.091], [6.948, 4.454, 17.909], [3.082, 2.45, 17.942], [1.875, 6.352, 17.825], [0.669, 3.377, 18.105], [4.186, 5.228, 18.134], [6.128, 1.734, 18.127], [8.073, 7.107, 18.188], [4.638, 7.854, 18.164], [4.212, 0.88, 19.724], [1.0, 7.935, 19.763], [6.107, 6.255, 19.706], [2.431, 4.4, 19.859], [7.784, 2.744, 19.886], [5.225, 8.061, 21.434], [0.634, 3.575, 21.532], [1.66, 6.215, 21.57], [6.018, 1.714, 21.524], [6.937, 4.505, 21.524], [2.557, 8.957, 21.57], [3.343, 2.622, 21.52], [7.95, 7.184, 21.36], [8.838, 0.803, 21.323], [4.314, 5.347, 21.451], [1.485, 1.728, 23.19], [7.082, 8.925, 23.14], [3.497, 7.143, 23.218], [8.744, 5.461, 23.162], [5.136, 3.524, 23.192], [2.467, 8.945, 24.817], [6.95, 4.518, 24.81], [7.901, 7.179, 25.013], [3.339, 2.623, 24.916], [4.313, 5.322, 24.935], [8.754, 0.871, 24.998], [0.64, 3.589, 24.822], [5.288, 7.982, 24.92], [6.091, 1.71, 24.836], [1.591, 6.296, 24.844], [7.884, 2.751, 26.56], [4.212, 0.735, 26.542], [0.793, 8.157, 26.659], [6.085, 6.115, 26.74], [2.436, 4.495, 26.53]]}}], "notes_on_the_results": {"notes": ["in cells 1, 2 and 3 the two interfaces together are rich in the semiconductor's anions, as the search could choose among a face's endings and add atoms; a real contact with fewer to draw on could have another barrier", "at electron barriers under 0.14 eV the Fermi level is inside r²SCAN's own conduction band, whose electrons may hold the barrier up", "the search could add or remove atoms at the chemical potentials given, as if from a reservoir, and the interface energy includes what that gained; had the two crystals been their only source, with pure elements left over or the alloy's proportions shifted, the same cells would give 0.89 J/m², or less if those elements reacted in turn", "along (001) this ordered alloy is a stack of pure planes, and the search tried only three of each face's four endings, so which parent compound's layer meets the contact, and a surplus of up to a plane, may come from that limit or from only a slight preference"]}, "run_times": ["structure search with the learned potential PET-MAD, 3 runs (61 to 132 atoms): 446 to 675 s each on 16 vCPUs (AMD EPYC).", "r²SCAN relaxation in our DFT code, 3 runs (61 to 132 atoms): 46 to 219 s each on 16 vCPUs (AMD EPYC).", "r²SCAN single point in our DFT code (61 atoms): 125 s on 16 vCPUs (AMD EPYC).", "r²SCAN single point in our DFT code (131 atoms): 200 s on 16 vCPUs (AMD EPYC).", "r²SCAN single point in our DFT code (132 atoms): 252 s on 60 vCPUs (Intel Xeon)."]}